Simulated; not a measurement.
{"formula": "CsTiSn2Cl8", "space_group": "P-1", "property": "band gap", "method": {"name": "HSE06, without phonons or spin–orbit coupling, but for the values that name the coupling", "program": "dft", "known_error": "In our tests on 44 magnetic insulators of 3d metals, HSE06 missed the measured gap, mostly an edge of absorption, by 0.7 eV on average, and was usually too wide."}, "notes": ["The least direct gap is taken within one spin.", "Excitations within a partly filled d shell can absorb light far below this gap.", "That is with the moments along c, and is only an estimate, since a magnet's band edges may be other states in the two methods.", "Coordinates of k are in the reciprocal axes of the conventional cell.", "The remaining notes are on the crystal's structure and ground state.", "r²SCAN+U+rVV10 can choose the wrong magnetic order, or give one to a crystal that really has none.", "A U can give moments to a compound with one d electron that really has none, as it does the metal SrVO₃, and VO₂, whose ions really pair."], "caution": "The crystal's structure or ground state is in some doubt; see the notes after the results.", "values": {"band_gap_eV": 2.87, "gap_type": "indirect", "valence_top_at": "zone-boundary point k = (0.5, 0, 0.5)", "conduction_bottom_at": "zone-boundary point k = (0, 0.5, 0)", "least_direct_gap_eV": 2.92, "least_direct_gap_at": "zone-boundary point k = (0.5, 0, 0.5)", "band_gap_with_spin_orbit_eV": 2.87, "sizes_of_the_largest_moments_within_atomic_spheres_μB": {"Ti": 0.81}}, "structure": {"cell": {"a": 6.247, "b": 6.227, "c": 9.342, "alpha": 77.44, "beta": 82.15, "gamma": 91.81}, "sites": [["Cs", "1a", 0, 0, 0], ["Ti", "1b", 0, 0, 0.5], ["Sn", "2i", 0.548, 0.4776, 0.2499], ["Cl", "2i", 0.0797, 0.7162, 0.7188], ["Cl", "2i", 0.1556, 0.7882, 0.341], ["Cl", "2i", 0.3498, 0.221, 0.4875], ["Cl", "2i", 0.4863, 0.2159, 0.0892]], "relaxed_in": "r²SCAN+U+rVV10 (U = 1.4 eV on Ti)", "starting_structure": "a calculated one from the Alexandria database"}, "ground_state": {"method": "r²SCAN+U+rVV10", "program": "dft", "energy_above_hull_meV_per_atom": 74, "band_gap_eV": 1.98, "band_gap_with_spin_orbit_eV": 1.97, "magnetic_order": "ferromagnetic", "kind_of_order_is_decided_in_this_method": false}, "notes_on_the_results": {"notes": ["Both edges belong to the majority spin.", "Spin–orbit coupling doesn't change the gap in r²SCAN+U+rVV10 on this structure, and so is taken not to change HSE06's.", "The remaining notes are on the crystal's structure and ground state.", "The crystal's relaxation moved far from the starting structure.", "The magnetic order is undecided, since the lowest states are too close to rank with confidence."]}, "run_times": {"this_property": ["HSE06 single point with band energies (12 atoms, 24 k-points, bands at 6 k-points, spin-polarised): 27 s on 16 vCPUs (AMD EPYC)."]}}